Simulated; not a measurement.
{"formula": "La3B2N4", "space_group": "Immm", "property": "vacancy", "of": {"defect": "B vacancy", "charge": 0}, "method": {"name": "r²SCAN supercell, relaxed in a fixed cell", "program": "dft", "known_error": "In 25 pure metals the vacancy's energy was 0.3 eV from the measured one on average and up to 1.1 eV off; no alloy or metallic compound was checked, and of magnetic compounds only two oxides, whose O vacancies were 0.3 and 0.9 eV too high."}, "notes": ["It is in a supercell of 72 atoms that repeats every 9.7 Å.", "Its cell was run without spin, so no moment was looked for.", "In the compound the chemical potential of B is at most its element's, and wherever it is lower, the vacancy costs less by as much."], "values": {"formation_energy_with_its_atom_put_in_its_element_eV": 3.12, "the_same_with_no_atom_moved_eV": 5.4, "element_as": "α-rhombohedral B (space group R-3m)", "change_of_net_moment_muB": null}, "structure": {"cell": {"a": 3.632, "b": 6.418, "c": 11.003}, "sites": [["La", "2a", 0, 0, 0], ["La", "4j", 0.5, 0, 0.2993], ["B", "4h", 0, 0.1417, 0.5], ["N", "8l", 0, 0.2542, 0.3829]], "relaxed_in": "r²SCAN", "starting_structure": "a calculated one from the Materials Project"}, "ground_state": {"method": "r²SCAN", "program": "dft", "energy_above_hull_meV_per_atom": 0, "magnetic_order": "none"}, "notes_on_the_results": {"notes": ["Relaxing moves the nearest atoms: 2 N by 0.27 Å outwards.", "A learned potential (PET-OMat) gave DFT its first guess. It also pushed the atoms around this vacancy to look for other minima, and the lowest that it reached in that way led DFT to a higher form. From the undistorted crystal, DFT reached the same energy. Also relaxed: the same site from a pushed guess, 0.33 eV higher (its largest move is N's 1.51 Å and its shortest new contact is N–N at 1.46 Å). That comparison is only on the relaxation's coarser k-points."]}, "run_times": {"this_property": ["The learned potential PET-OMat, relaxations of a supercell with a vacancy (71 atoms, 1 defect position): 36 s on 16 vCPUs (AMD EPYC).", "r²SCAN relaxation in a fixed cell, 4 runs (16 k-points): from 31 s (72 atoms, 5 steps) to 54 s (71 atoms, 7 steps) on 16 vCPUs (AMD EPYC), summing to 2.8 min.", "r²SCAN single point, 3 runs: from 7 s (9 atoms, 1,152 k-points) to 2.7 min (71 atoms, 144 k-points) on 16 vCPUs (AMD EPYC), summing to 3.2 min.", "r²SCAN single point (9 atoms, 128 k-points): 5 s on 4 vCPUs (AMD EPYC).", "Together these used 1.8 vCPU-hours.", "Its runs, timed or not, include those on the perfect crystal, but not any shared ones behind its element's energy."]}}